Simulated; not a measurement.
{"material": "amorphous Cu₆₈N₃₂", "nominal_atomic_percent": {"Cu": 68.0, "N": 32.0}, "how_its_cells_were_made": "The learned potential PET-MAD-S 1.6 cooled 6 melts of about 100 atoms (starting temperature 1800 to 2300 K) at 40 to 50 K/ps, with its pressure corrected to DFT's, to 45% of their starting temperature, and then to 300 K in a few ps. VASP, in r²SCAN at one k-point, without spin, then relaxed each glass's atoms and volume at 0 K. Springs keep nitrogen atoms from pairing while a cell is hot, so a real melt might lose that nitrogen as gas. So fast a quench leaves more disorder than a real glass has, and the composition may really crystallise or unmix.", "cell": "Number 5 of 6. One cell's values scatter about the glass's.", "atoms_in_the_cell": {"Cu": 68, "N": 32}, "structure": {"method": "A learned potential's quench, relaxed in r²SCAN by VASP.", "cubic_cell_side_angstrom": 10.941, "positions_angstrom": {"Cu": [[8.48, 7.52, 9.7], [6.28, 4.54, 3.47], [1.16, 6.94, 9.19], [4.52, 10.69, 4.27], [5.63, 5.45, 1.08], [0.32, 8.74, 3.18], [9.15, 10.03, 10.01], [10.08, 4.29, 10.34], [7.13, 3.0, 7.7], [4.21, 2.59, 10.93], [5.64, 2.19, 3.7], [3.72, 10.34, 8.14], [1.17, 10.21, 5.02], [6.61, 1.71, 0.75], [2.52, 1.1, 9.52], [5.88, 7.3, 4.52], [4.82, 4.65, 9.77], [9.62, 2.93, 8.28], [9.75, 6.68, 7.63], [1.44, 1.09, 6.85], [10.31, 2.23, 6.13], [3.55, 7.13, 7.27], [9.5, 6.68, 1.73], [4.08, 10.62, 0.43], [0.95, 8.43, 7.23], [1.36, 2.91, 4.12], [4.45, 4.77, 7.05], [5.44, 7.79, 0.04], [6.05, 8.94, 8.76], [7.85, 1.14, 3.04], [10.05, 10.32, 6.48], [0.92, 10.61, 1.23], [3.08, 9.52, 2.32], [7.78, 5.55, 0.06], [8.51, 9.16, 1.81], [2.49, 0.8, 3.52], [3.19, 8.29, 9.73], [7.54, 6.2, 6.31], [0.08, 8.18, 0.14], [1.43, 5.4, 3.38], [9.07, 9.34, 4.38], [0.17, 1.69, 9.89], [3.7, 1.53, 6.01], [6.73, 9.79, 4.97], [6.38, 0.18, 9.68], [6.68, 5.59, 8.52], [2.06, 4.25, 6.1], [9.6, 0.99, 0.71], [8.05, 0.41, 7.66], [3.27, 4.39, 2.15], [7.95, 8.63, 7.13], [10.89, 4.34, 1.69], [3.95, 5.56, 4.38], [2.66, 5.93, 10.91], [4.54, 7.3, 2.26], [4.42, 2.56, 8.3], [8.36, 6.85, 3.92], [3.28, 8.07, 4.29], [1.88, 7.35, 1.86], [1.38, 6.68, 5.6], [4.98, 8.92, 6.51], [1.94, 2.17, 1.42], [6.1, 9.63, 2.36], [8.32, 3.76, 2.14], [1.89, 3.71, 10.09], [0.57, 4.84, 7.99], [8.0, 2.57, 5.26], [0.48, 10.43, 8.82]], "N": [[1.15, 2.67, 5.92], [6.12, 6.12, 10.35], [9.58, 7.97, 3.14], [0.63, 6.59, 7.37], [7.62, 9.98, 8.91], [1.63, 7.24, 3.78], [4.98, 8.93, 4.66], [4.76, 5.43, 2.71], [1.48, 3.68, 2.45], [8.57, 2.1, 6.95], [9.28, 4.94, 0.96], [3.44, 4.28, 0.14], [3.21, 5.71, 6.07], [9.18, 8.34, 0.26], [1.44, 10.25, 3.07], [10.78, 10.87, 10.61], [3.26, 1.17, 7.78], [8.29, 10.1, 6.0], [7.34, 2.98, 3.61], [5.67, 3.97, 8.18], [1.85, 7.6, 10.88], [5.21, 1.1, 10.72], [4.04, 1.55, 4.2], [4.68, 9.0, 1.32], [0.92, 10.23, 6.95], [4.3, 8.55, 8.26], [7.94, 6.92, 7.98], [7.02, 5.84, 4.62], [7.7, 10.23, 3.15], [8.28, 2.0, 1.38], [0.26, 3.42, 9.16], [2.44, 0.7, 0.41]]}}, "density": {"method": "The volume that VASP's r²SCAN gave after the learned potential's quench.", "known_error": "Against 31 measured amorphous metals it was 3% high on average, and its root-mean-square error in a change was 9%.", "g_per_cm3": 6.05}, "resistivity": {"method": "Calculated by the Kubo–Greenwood formula, in r²SCAN without spin, by our plane-wave PAW DFT code, at 500 eV on a shifted 3×3×3 mesh. The formula's delta function is broadened to a half-width of 0.1 eV at 1/e of its height. The conductivity is averaged over the axes. The structure is VASP's relaxed one, with no thermal motion, so the temperature enters only by the Fermi function. Spin–orbit coupling, localisation beyond the cell, and a real sample's impurities, voids and surfaces are left out.", "known_error": "It narrowly missed our bar on 93 measured amorphous metals with under 40% of Mn, Fe and Co. It was about 10% low on average, and the root-mean-square error of the logarithm was 26% (32% among films), against 53% for one constant. By a split made afterwards, the 71 that are based on transition metals give 21% against 28%, with 83% of clearly different pairs in the right order, where our bar is 85%. All ten that measure over 300 µΩ cm came out at 0.4 to 0.7 of that. Only one of the 93 held nitrogen, and none was a boride or phosphide of an early transition metal.", "cautions": ["Some of these results are doubtful; see the notes after them."], "at_300_k_microohm_cm": 418.0, "at_other_broadenings_microohm_cm": {"0.05 eV": 430.0, "0.2 eV": 425.0, "0.4 eV": 390.0}, "notes_on_the_results": {"cautions": ["In this cell, the program found no broadening at which the conductivity is level at 300 K.", "The ten checked alloys that were calculated at over 200 µΩ cm came out at 0.5 to 1.4 of their measured values, and mostly too low."]}}, "density_of_states": {"method": "Our sums over the same levels, in r²SCAN without spin, by our plane-wave PAW DFT code, each broadened by exp(−x²/s²) with s = 0.15 eV, and counting both spins.", "known_error": "It wasn't checked against measurements. A measured Sommerfeld coefficient is larger than the bare one, by the electrons' coupling to vibrations and spins.", "at_the_fermi_level_per_ev_and_atom": 0.43}, "run_times": ["r²SCAN ground state and Kubo–Greenwood sums in our DFT code (100 atoms): 177 s on 16 vCPUs (AMD EPYC)."]}